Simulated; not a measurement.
{"formula": "Ga2O3", "space_group": "Pna2_1", "property": "relaxed structure and formation energy", "method": {"name": "r²SCAN", "program": "dft", "known_error": "On oxides and halides in our tests, it missed measured formation enthalpies by 0.07 eV per atom and volumes by 1% on average. Its competing phases and elements may have used any of our builds. Put on one zero, their energies agreed within 0.13 meV per atom in nine of ten, but about one magnetic run in fifty ended in another state."}, "notes": ["A learned potential took the relaxation's first steps, and DFT finished it. No distortion of lower symmetry was looked for, except any that an order of spins or orbitals brings, so the crystal may be unstable against one.", "The hull is built from a list of measured and predicted phases of these elements, in the same method. Most of those were relaxed by a learned potential and then loosely by DFT, which in a few left the potential's cell as it was.", "A label such as Ga1 counts that element's sites, in the structure's order.", "The formation energy is relative to α-Ga and O₂ molecules.", "The gap in r²SCAN is typically 20 to 30% too narrow, by our tests."], "structure": {"cell": {"a": 5.043, "b": 8.671, "c": 9.285}, "sites": [["Ga", "4a", 0.1788, 0.0319, 0], ["Ga", "4a", 0.1785, 0.3483, 0.2023], ["Ga", "4a", 0.1875, 0.6617, 0.013], ["Ga", "4a", 0.1922, 0.3493, 0.7907], ["O", "4a", 0.021, 0.1675, 0.1422], ["O", "4a", 0.0221, 0.4881, 0.637], ["O", "4a", 0.0272, 0.8247, 0.1306], ["O", "4a", 0.1509, 0.0019, 0.4075], ["O", "4a", 0.1508, 0.6708, 0.375], ["O", "4a", 0.1536, 0.3409, 0.4018]], "relaxed_in": "r²SCAN", "before_relaxation": {"source": "a calculated one from the Materials Cloud three-dimensional crystals database, as copied in the data set Massive Atomic Diversity", "space_group": "Pna2_1", "cell": {"a": 5.06, "b": 8.683, "c": 9.285}, "sites": [["Ga", "4a", 0.1781, 0.0313, 0], ["Ga", "4a", 0.1786, 0.3483, 0.2019], ["Ga", "4a", 0.1869, 0.6619, 0.0132], ["Ga", "4a", 0.1913, 0.3492, 0.7911], ["O", "4a", 0.0214, 0.167, 0.1425], ["O", "4a", 0.0228, 0.4876, 0.6373], ["O", "4a", 0.0271, 0.8251, 0.131], ["O", "4a", 0.1512, 0.0023, 0.4073], ["O", "4a", 0.1512, 0.6709, 0.3754], ["O", "4a", 0.1543, 0.3411, 0.4022]]}}, "values": {"formation_energy_eV_per_atom": -2.071, "energy_above_hull_meV_per_atom": 16, "cohesive_energy_eV_per_atom": 4.91, "band_gap_eV": 3.16, "gap_is_direct": true, "least_direct_gap_eV": 3.16, "density_g_per_cm3": 6.13, "volume_Å3_per_atom": 10.15, "magnetic_order": "none", "dimensions_of_bonding": 3, "is_polar": true, "nearest_neighbours_Å": {"Ga–O": 1.82}, "neighbours": {"Ga1": "6 O at 1.88 to 2.30 Å", "Ga2": "4 O at 1.82 to 1.86 Å [GaO₄ tetrahedron, angles 104 to 118°]", "Ga3": "6 O at 1.88 to 2.03 Å [GaO₆ octahedron, angles 81 to 100°]", "Ga4": "6 O (5 at 1.88 to 2.06 and 1 at 2.39 Å)", "O1 and O4": "3 Ga at 1.82 to 1.94 Å", "O2 and O6": "4 Ga at 1.85 to 2.07 Å", "O3": "5 Ga at 1.96 to 2.39 Å", "O5": "3 Ga (1 at 1.88 and 2 at 1.91 Å)"}, "shortest_distances_of_other_pairs_Å": {"Ga–Ga": 2.95}, "lowest_mixture_of_other_formulas": [{"formula": "Ga3O5", "space_group": "Pnma", "share_of_atoms": 0.8, "formation_energy_eV_per_atom": -1.747, "structure_is_from": "the Materials Project"}, {"formula": "GaO", "space_group": "Pbca", "share_of_atoms": 0.2, "formation_energy_eV_per_atom": -1.769, "structure_is_from": "our own calculations"}], "energy_above_that_mixture_meV_per_atom": -320}, "measured": ["Measured: band gap 4.9 eV (κ).", "Measured on Ga2O3 (β, monoclinic, C2/m): cohesive energy 4.9031 eV per atom (0 K).", "Measured on Ga2O3 (C2/m): cohesive energy 4.94 eV per atom (heats of formation).", "Measured on Ga2O3 (α, R-3c): density 6.44 g/cm³ (X-ray density).", "Measured on Ga2O3 (hexagonal): density 6440 kg/m³.", "Measured on Ga2O3 (hexagonal): density 6440 kg/m³, or 6.44 g/cm³.", "Measured on Ga2O3 (C2/m): formation enthalpy -1089 kJ/mol (298.15 K).", "Measured on Ga2O3 (C2/m): formation enthalpy -1105 kJ/mol.", "Measured: smallest direct gap 5.0 eV (ε (κ)).", "Measured on Ga2O3 (C2/m): volume 10.44 Å³/atom (273 K, diffraction)."], "notes_on_the_results": {"notes": ["Through its 4 to 6 O, each Ga shares edges with 0 to 7 Ga, and corners with 5 to 10 Ga (Ga–O–Ga 112 to 167°).", "The crystal lies 16 meV per atom above another structure of this formula, a measured one (COD 2004987) in space group C2/m. That structure has a formation energy of −2.087 eV per atom and 10.5 Å³ per atom, and is listed with 10 atoms in its primitive cell. On its own mesh of k-points, that structure's gap is 3.0 eV in r²SCAN.", "The relaxed crystal is itself among the listed phases, one built by analogy with a form of Al₂O₃.", "No moments survive from a start with parallel spins.", "The band gap is direct, at Γ."]}, "run_times": {"relaxation_and_ground_state": ["The learned potential PET-MAD, first guess at the structure, which DFT may not use (40 atoms): 16 s on 4 vCPUs (AMD EPYC).", "r²SCAN single point, 2 runs (40 atoms): 21 s (24 k-points, spin-polarised) and 21 s (90 k-points) on 16 vCPUs (AMD EPYC).", "r²SCAN relaxation (40 atoms, 24 k-points, 4 steps): 13 s on 16 vCPUs (AMD EPYC).", "r²SCAN single point with band energies, 2 runs (40 atoms, 24 k-points): 13 s (bands at 10 k-points) and 22 s (bands at 35 k-points) on 16 vCPUs (AMD EPYC).", "Together these used 25 vCPU-minutes."]}}